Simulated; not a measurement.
{"formula": "Li8GeO6", "space_group": "P6_3cm", "property": "relaxed structure and formation energy", "method": {"name": "r²SCAN", "program": "dft", "known_error": "On oxides and halides in our tests, it missed measured formation enthalpies by 0.07 eV per atom and volumes by 1% on average. Its competing phases and elements may have used one too. Put on one zero, their energies agreed within 0.13 meV per atom in nine of ten, but about one magnetic run in fifty ended in another state."}, "notes": ["A learned potential took the relaxation's first steps, and DFT finished it. No distortion of lower symmetry was looked for, except any that an order of spins or orbitals brings, so the crystal may be unstable against one.", "The hull is built from a list of measured and predicted phases of these elements, in the same method. Most of those were relaxed by a learned potential and then loosely by DFT, which in a few left the potential's cell as it was.", "A label such as Li1 counts that element's sites, in the structure's order.", "The formation energy is relative to bcc Li, diamond Ge and O₂ molecules.", "The gap in r²SCAN is typically 20 to 30% too narrow, by our tests."], "caution": "Some of these results are doubtful; see the notes after them.", "structure": {"cell": {"a": 5.473, "c": 10.673}, "sites": [["Li", "4b", "1/3", "2/3", 0], ["Li", "6c", 0.3125, 0, 0.1399], ["Li", "6c", 0.3969, 0, 0.7793], ["Ge", "2a", 0, 0, 0.4108], ["O", "2a", 0, 0, 0.2427], ["O", "4b", "1/3", "2/3", 0.1911], ["O", "6c", 0.3065, 0, 0.9578]], "relaxed_in": "r²SCAN", "before_relaxation": {"source": "a measured one from the Crystallography Open Database", "space_group": "P6_3cm", "cell": {"a": 5.501, "c": 10.722}, "sites": [["Li", "4b", "1/3", "2/3", 0], ["Li", "6c", 0.312, 0, 0.141], ["Li", "6c", 0.3994, 0, 0.7813], ["Ge", "2a", 0, 0, 0.4115], ["O", "2a", 0, 0, 0.2458], ["O", "4b", "1/3", "2/3", 0.1932], ["O", "6c", 0.3032, 0, 0.959]]}}, "values": {"formation_energy_eV_per_atom": -2.077, "energy_above_hull_meV_per_atom": 4, "cohesive_energy_eV_per_atom": 4.31, "band_gap_eV": 4.39, "gap_is_direct": true, "least_direct_gap_eV": 4.39, "density_g_per_cm3": 2.69, "volume_Å3_per_atom": 9.23, "magnetic_order": "none", "dimensions_of_bonding": 3, "is_polar": true, "nearest_neighbours_Å": {"Ge–O": 1.75, "Li–O": 1.92}, "neighbours": {"Li1 and Li2": "4 O at 1.94 to 2.04 Å [LiO₄ tetrahedron, angles 103 to 122°]", "Li3": "4 O (2 at 1.92, 1 at 1.97 and 1 at 2.21 Å) and 1 Li at 2.18 Å [LiO₄, with angles of 86, 102, 110 and 123°]", "Ge": "4 O (3 at 1.75 and 1 at 1.79 Å) [GeO₄ tetrahedron]", "O1": "1 Ge at 1.79 Å and 6 Li (3 at 2.03 and 3 at 2.21 Å)", "O2": "7 Li (3 at 1.92, 3 at 1.96 and 1 at 2.04 Å)", "O3": "1 Ge at 1.75 Å and 4 Li (1 at 1.94, 2 at 1.95 and 1 at 1.97 Å)"}, "shortest_distances_of_other_pairs_Å": {"Li–Ge": 2.59}, "lowest_mixture_of_other_formulas": [{"formula": "Li4GeO4", "space_group": "Cmcm", "share_of_atoms": 0.6, "formation_energy_eV_per_atom": -2.148, "structure_is_from": "the Materials Project"}, {"formula": "Li2O", "space_group": "Fm-3m", "share_of_atoms": 0.4, "formation_energy_eV_per_atom": -1.982, "structure_is_from": "the Materials Project"}], "energy_above_that_mixture_meV_per_atom": 4}, "measured": ["Measured at an unlisted temperature: a = 5.501 Å and c = 10.722 Å (Hofmann and Hoppe, Zeitschrift für anorganische und allgemeine Chemie 555, 118, 1987; COD 1538262). The relaxed volume is 1.5% smaller. In the measured cell, the relaxed fractional coordinates put every atom within 0.02 Å of its measured place.", "Measured: volume 9.37 Å³/atom (diffraction)."], "notes_on_the_results": {"notes": ["Through its 4 O, Li1 shares edges with 3 Li, and corners with 9 Li (Li–O–Li 95 to 119°) and 3 Ge. Through its 4 O, Li2 shares edges with 5 Li, and corners with 10 Li (Li–O–Li 94 to 165°) and 2 Ge. Through its 4 O, Li3 shares edges with 3 Li and 1 Ge, and corners with 14 Li (Li–O–Li 95 to 165°). Through its 4 O, Ge shares edges with 3 Li, and corners with 12 Li.", "Learned potentials relaxed some other structures of this formula and put them higher, and DFT didn't calculate them, so one may still be lower. The nearest is in space group R-3, and is estimated to lie about 55 meV per atom higher.", "The relaxed crystal is itself among the listed phases, one from the Materials Project, and the Materials Project or the COD lists a sample in its space group.", "No moments survive from a start with parallel spins.", "The band gap is direct, at Γ."]}, "run_times": {"relaxation_and_ground_state": ["r²SCAN single point, 2 runs (30 atoms): 23 s (196 k-points) and 38 s (75 k-points, spin-polarised) on 4 vCPUs (AMD EPYC).", "r²SCAN relaxation (30 atoms, 75 k-points, 5 steps): 12 s on 16 vCPUs (AMD EPYC).", "r²SCAN single point with band energies (30 atoms, 75 k-points, bands at 36 k-points): 9 s on 16 vCPUs (AMD EPYC).", "r²SCAN single point with band energies (30 atoms, 75 k-points, bands at 3 k-points): 16 s on 4 vCPUs (AMD EPYC).", "Together these used 11 vCPU-minutes."]}}